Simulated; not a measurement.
{"formula": "Ti5TaNb2", "space_group": "Cm", "property": "plasma frequency and Fermi velocity", "method": {"name": "r²SCAN", "program": "The DFT code and BoltzTraP2 26.3.1", "known_error": "In our tests on 28 metals, its plasma frequencies missed the measured ones by 13% in the median and were mostly too high, most of all in the magnets Fe and FeSn, at 1.7 and 2.6 times the measured."}, "notes": ["BoltzTraP2 interpolated the bands from 433 irreducible k-points. The sums over the Fermi surface are at 300 K, without spin–orbit coupling. The plasma frequency is Drude's, unscreened. All electrons are taken to have one mean free path λ, which isn't calculated. Correlations that make electrons heavier are left out."], "values": {"plasma_frequency_eV": 4.02, "rms_fermi_velocity_1e5_m_per_s": 2.99, "resistivity_times_mean_free_path_1e-16_ohm_m2": 9.62, "lowest_plasma_frequency_eV": 3.92, "highest_plasma_frequency_eV": 4.15, "resistivity_times_mean_free_path_along_best_axis_1e-16_ohm_m2": 9.01, "resistivity_times_mean_free_path_along_worst_axis_1e-16_ohm_m2": 10.1}, "structure": {"cell": {"a": 8.789, "b": 6.719, "c": 6.426, "beta": 132.47}, "sites": [["Ti", "2a", 0, 0, 0], ["Ti", "4b", 0.2018, 0.2518, 0.9052], ["Ti", "4b", 0.2447, 0.2526, 0.4882], ["Ta", "2a", 0.4516, 0, 0.4028], ["Nb", "2a", 0.4889, 0, 0.9849], ["Nb", "2a", 0.9596, 0, 0.4133]], "relaxed_in": "r²SCAN", "starting_structure": "a calculated one from the Alexandria database"}, "ground_state": {"method": "r²SCAN", "program": "dft", "energy_above_hull_meV_per_atom": 92, "magnetic_order": "none"}, "notes_on_the_results": {"notes": ["The plasma frequency is 4.15 eV at 13° from c, 3.97 at 13° from the normal to the bc plane and 3.92 along b, with a root mean square of 4.02. On their own k-mesh, these sums have 1.21 states per eV and atom at the Fermi level.", "The resistivity times λ is 9.01 × 10⁻¹⁶ Ω m² at 10° from c, 9.84 along b and 10.1 at 10° from the normal to the bc plane, with a harmonic mean of 9.62."]}, "run_times": {"this_property": ["r²SCAN single point with band energies, 3 runs (8 atoms, 7×7×7 k-mesh): from 15 s (bands at 160 k-points) to 23 s (bands at 320 k-points) on 16 vCPUs (AMD EPYC), summing to 56 s.", "BoltzTraP2, band interpolation and Boltzmann transport, 2 runs (8 atoms): 5 s (11 bands, 160 irreducible k-points) and 5 s (12 bands, 433 irreducible k-points) on 4 vCPUs (AMD EPYC).", "Together these used 16 vCPU-minutes."]}}